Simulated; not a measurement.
{"formula": "Ge2As2Te5", "space_group": "P-3m1", "property": "band gap under pressure", "method": {"name": "r²SCAN+rVV10, from cells of slightly less and more volume with the shape and atoms relaxed, at 0 K", "program": "dft", "known_error": "In our tests of r²SCAN on nine mostly stiff crystals without moments, the gap's dE/d ln V was on average 1.0 eV from the measured one and its dE/dP 7 meV per GPa, though a soft crystal's error per GPa can be many times that."}, "notes": ["Its molecules, chains or layers are only weakly bound to one another, so the modulus, and any slope per GPa, is rough.", "The remaining notes are on the crystal's structure and ground state.", "The ground state's two gaps alone don't show whether spin–orbit coupling has inverted the bands.", "With spin–orbit coupling a gap in r²SCAN+rVV10 is usually too narrow, unless the bands are inverted, so it needn't be nearer the real one than the gap without."], "caution": "Some of these results are doubtful; see the notes after them.", "values": {"gap_slope_with_pressure_meV_per_GPa": -92.6, "gap_slope_with_log_volume_eV": 3.39, "least_direct_gap_slope_with_log_volume_eV": null, "hydrostatic_bulk_modulus_GPa": 36.6}, "structure": {"cell": {"a": 4.117, "c": 16.741}, "sites": [["Ge", "2d", "1/3", "2/3", 0.1053], ["As", "2c", 0, 0, 0.3181], ["Te", "1a", 0, 0, 0], ["Te", "2d", "1/3", "2/3", 0.4101], ["Te", "2d", "1/3", "2/3", 0.7925]], "relaxed_in": "r²SCAN+rVV10", "starting_structure": "a calculated one from the Materials Project"}, "ground_state": {"method": "r²SCAN+rVV10", "program": "dft", "energy_above_hull_meV_per_atom": 30, "band_gap_eV": 0.28, "band_gap_with_spin_orbit_eV": 0.16, "magnetic_order": "none"}, "notes_on_the_results": {"notes": ["With 1% less and more volume (steps of 0.01 in ln V), and the shape and atoms relaxed, the pressure changes by +0.39 and −0.34 GPa, which is a bulk modulus of 36.6 GPa. Each 1% of volume changes a by 0.17% and c by 0.67%.", "The r²SCAN+rVV10 gap changes by −34 meV when squeezed and by +33 meV when stretched, so dE/d ln V is 3.39 eV and dE/dP is −92.6 meV per GPa.", "The least direct gap changes by −27 meV when squeezed and by +20 meV when stretched. Those make no single slope. The squeezed side alone gives a dE/d ln V of 2.72 eV and the stretched side 2.00, and neither counts as a result.", "Spin–orbit coupling may invert the bands, and these values, which leave it out, could then be far off.", "The remaining notes are on the crystal's structure and ground state.", "In r²SCAN+rVV10, a gap as narrow as this crystal's is often half the real one, or less."]}, "run_times": {"this_property": ["r²SCAN+rVV10 relaxation in a fixed cell, 7 runs (9 atoms, 225 k-points): from 7 s (1 step) to 64 s (5 steps) on 16 vCPUs, summing to 3.2 min.", "r²SCAN+rVV10 single point with band energies, 3 runs (9 atoms, 144 k-points, bands at 98 k-points): 7 to 9 s each on 16 vCPUs (AMD EPYC), summing to 24 s.", "Together these used 58 vCPU-minutes."]}}